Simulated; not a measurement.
{"formula": "Sr2Zn2Al", "space_group": "Immm", "property": "plasma frequency and Fermi velocity", "method": {"name": "r²SCAN", "program": "The DFT code and BoltzTraP2 26.3.1", "known_error": "In our tests on 28 metals, its plasma frequencies missed the measured ones by 13% in the median and were mostly too high, most of all in the magnets Fe and FeSn, at 1.7 and 2.6 times the measured."}, "notes": ["BoltzTraP2 interpolated the bands from 638 irreducible k-points. The sums over the Fermi surface are at 300 K, without spin–orbit coupling. The plasma frequency is Drude's, unscreened. All electrons are taken to have one mean free path λ, which isn't calculated. Correlations that make electrons heavier are left out."], "values": {"plasma_frequency_eV": 4.29, "rms_fermi_velocity_1e5_m_per_s": 5.74, "resistivity_times_mean_free_path_1e-16_ohm_m2": 16.9, "lowest_plasma_frequency_eV": 2.69, "highest_plasma_frequency_eV": 5.32, "resistivity_times_mean_free_path_along_best_axis_1e-16_ohm_m2": 10.6, "resistivity_times_mean_free_path_along_worst_axis_1e-16_ohm_m2": 33.0}, "structure": {"cell": {"a": 4.511, "b": 5.839, "c": 10.051}, "sites": [["Sr", "4i", 0, 0, 0.3109], ["Zn", "4g", 0, 0.2374, 0], ["Al", "2b", 0, 0.5, 0.5]], "relaxed_in": "r²SCAN", "starting_structure": "a calculated one from the Alexandria database"}, "ground_state": {"method": "r²SCAN", "program": "dft", "energy_above_hull_meV_per_atom": 0, "magnetic_order": "none"}, "notes_on_the_results": {"notes": ["The plasma frequency is 5.32 eV along a, 4.44 along b and 2.69 along c, with a root mean square of 4.29. On their own k-mesh, these sums have 0.57 states per eV and atom at the Fermi level.", "The resistivity times λ is 10.6 × 10⁻¹⁶ Ω m² along a, 18.8 along b and 33.0 along c, with a harmonic mean of 16.9."]}, "run_times": {"this_property": ["r²SCAN single point with band energies, 2 runs (5 atoms, 320 k-points): 12 s (bands at 110 k-points) and 21 s (bands at 298 k-points) on 4 vCPUs (AMD EPYC).", "r²SCAN single point with band energies, 3 runs (5 atoms, 320 k-points): from 9 s (bands at 320 k-points) to 14 s (bands at 638 k-points) on 16 vCPUs (AMD EPYC), summing to 36 s.", "BoltzTraP2, band interpolation and Boltzmann transport, 3 runs (5 atoms): from 5 s (4 bands, 110 irreducible k-points) to 6 s (4 bands, 638 irreducible k-points) on 4 vCPUs (AMD EPYC), summing to 17 s.", "Together these used 13 vCPU-minutes."]}}